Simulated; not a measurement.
{"film": "TiSi2", "face": "C49-TiSi₂(021)", "precursor": "TiI4", "co_reactants": ["SiH3CH3"], "about": "A calculated cycle of thermal atomic layer deposition (ALD), in growth on one face of the film itself, so it says nothing of nucleation on another material. Its values are calculated, and use a measurement only where they say so. The precursor and the process may never have been tried, and volatility wasn't calculated. * marks an adsorbed species, (g) a gas and (s) a solid. Formulas show which atoms are joined, and no multiple bonds.", "caveat": "In rev-vdW-DF2's tests of this slab with Cl, CO and an adatom, a finer k-mesh than the energies' moved an energy of adsorption by up to 0.010 eV (0.7%), a wider cell (where the site was the same) by 0.01 eV (0.8%), and more held layers by 0.04 eV (3.3%), where the percentages are of those energies' mean size. By rev-vdW-DF2's static energies this ending would take up more Si even at the film's Si-poor limit, so a lone fragment here binds to a face that would probably be partly covered. The solid TiSi2 of a cycle's reactions is the usual form, against which this one's static energy is -0.015 eV an atom in rev-vdW-DF2. The film is taken to be this form of the crystal, though it may grow in another, or be amorphous.", "series": ["Thermal ALD on C49-TiSi₂(021) with SiH3CH3, in which the metal's precursor changes", "Thermal ALD on C49-TiSi₂(021) from TiI4, in which the co-reactant changes", "Thermal ALD from TiI4 and SiH3CH3, in which the film or its face changes"], "conditions": "TiI4 at 10 Pa for 2 s, then SiH3CH3 at 100 Pa for 10 s, each followed by 5 s in vacuum.", "method": {"slab": "The slab was cut from the crystal at rev-vdW-DF2's lattice (a = 3.537, b = 13.585, c = 3.572 Å), and is 8.6 Å thick, with its lowest 56% of atoms held and Si outermost. In rev-vdW-DF2 it had the lowest surface energy, by only 0.1%, of 34 endings of 9 low-index faces that aren't polar, each in its smallest cell, at chemical potentials midway between those of the film's equilibria with its two neighbouring solids.", "dft": "Plane-wave PAW DFT in our DFT code. Each adsorbed fragment and each step was calculated alone on a slab about 11 to 14 Å wide. Learned potentials proposed poses and paths, and rev-vdW-DF2 gave the structures and the adsorbates' harmonic vibrations. r²SCAN+rVV10, optB88-vdW and RPBE are single points on those. optB88-vdW is close kin to rev-vdW-DF2, so their agreement shows little. RPBE has no dispersion, and can leave a molecule unbound on those structures, which acts as a false barrier to its landing, so its kinetics means little for bulky precursors.", "network": "The steps were listed by rule: the loss of each ligand, the scissions of small fragments, chosen transfers of H and of ligands, and the ways to volatile products. A step outside that list may be faster. A metal complex or silane that any of our cycles doses is taken only in the pose in which it lands, even where a step makes it on the face. Some have a form that is lower by 0.2 to about 2 eV, so such a step can be far too slow. No step here joins C* to C2*, which can matter. ", "rates": "Harmonic transition-state theory, on the adsorbates' own modes less a saddle's lowest, with those under 50 cm⁻¹ raised to that, and ideal gases with their full entropy. There's no tunnelling, and equivalent paths count once. Diffusion and a molecule's landing in its adsorbed state are assumed to have no barrier. An atom joins or leaves a solid, with no barrier, as a bare adatom. On a flat face a lone one usually lies well above the solid, so the last ligand may leave more easily at a real step or island. A metal atom can also do so with one of the face's O, as at a kink, and in a further run with one halogen. Either can give etching, which may or may not be real. Where DFT's layers of a compound film's own elements, or of Al or Zn, gather into islands, atoms also pass straight between those and the solids, which can speed etching as well as growth, though a step's values are a lone adatom's. Other atoms first have to leave theirs.", "simulation": "Our own mean-field rate equations, with 15 sites a nm² and nothing fitted to measurements, ran from the clean face for up to 100 cycles. Residues can go on building up for thousands, so even a growth that isn't marked as still changing may later fall, or stop. By-products never return, one with a metal, Si or B but no C or H leaves no faster than its vapour pressure in that functional allows (where it isn't also a reactant, and the calculated solids and 100 Pa of O2 can make it up; RPBE's is often many powers of ten above the others', and can give false etching), and the face keeps its structure. In a cycle, residues stay on top and block the face, and a solid that their chemical potentials favour is only noted. The precursor was also run by itself, on the steps that all its cycles on this face share, and once more with its metal's carbides, nitrides, oxides and phosphides free to grow and one atomic layer of the film within reach. Any carbon of its own can also become graphite, with no barrier, in a third such run, and in no other. In those three its own O, and its N except on a nitride, are crowded as its other fragments are. No other solid has a surface of its own, so the model can miss the growth of an oxide that ends a real window. The cycles ended sooner only where they repeated exactly, or were very slow to integrate. Any others are marked as still changing if their deposit varied by over 5% plus 0.005 atoms a nm² in the last 30, unless they swing. A swing's mean can depend on the time steps. The metal and each calculated compound of the film's two elements can grow, with no barrier to nucleation or to mixing, though a bare metal atom reaches a compound only through its pure solid, and one atomic layer of the earlier film can react in each cycle, or in the whole of a reactant's run by itself. Many windows rest on that depth. Si or B that nothing takes up stays adsorbed, so its dose limits itself by assumption. Bare foreign adatoms that are under 1e-20 a site name no solid, unless the face also holds islands of them, or bare carbon chains. A gas whose solids weren't calculated is assumed to have another halide's vapour pressure: TiI3 takes TiBr3's. In rev-vdW-DF2 at 300 °C, 37 pairs of one metal's like chlorides, bromides and iodides, of which at least one was under 100 Pa, differed by a mean 0.8 powers of ten (6% of the free energy of vaporisation), and Mo's and Rh's fluorides by up to 4.", "crowding": "A fragment's binding weakens as in DFT's layers of it, or of one with the same two or more atoms other than H, and steeply beyond the densest, which a small cell can make too sharp for a large ligand. Any other, and NH3, is raised by the layer's spreading pressure times its van der Waals footprint, and if it's volatile by at most its binding. Any attraction in DFT's layers is left out, unless single atoms gather into islands. A gas with a calculated vapour pressure counts as volatile above 1e-4 Pa, a sharp switch that can itself start or stop the growth. Only this cycle's own layers lend their curves, so another cycle on this face may crowd the same fragment differently. A molecule that may lie on top of the layer takes almost no room, so one that evaporates slowly can pile up past a layer. A metal complex's saddle is raised as its reactants are, and any other by the mean of its two sides. There are no hydrogen bonds between unlike species, so NH3 and H2O are hindered too much. In 5678 of our rev-vdW-DF2 calculations of a fragment or a saddle in a layer of another, made after this rule was chosen, the mean rise was 0.52 eV, and 0.80 eV by this rule, whose mean error was 0.50 eV (77% of the rises' mean size). 40% of those layers were of O, CO, Cl or F, and 75% on pure metals. A full layer can jam, since a step's products need their whole size in it, which can give a false lack of growth. Growth can be very sensitive to those sizes: making one residue 7% smaller cut one cycle's a hundredfold, and giving fragments that differ only in H their own sizes, in place of one, moved some onsets by over 200 K, in several functionals alike. The model also assumes that H crowds only H, that bare metal atoms crowd only each other, that a co-reactant's own O, N, halogen, Si, B, Al or Zn species crowd only each other (but for O beside a halide or oxide precursor), and that all the rest crowd each other. In DFT's layers those groups do crowd each other. The assumption stands in for a real layer's defects and for reactions on top of it, so the groups' amounts can add up to more than a real face holds. One further run has a single group."}, "checks_against_measurements": ["This model missed our pass mark against published processes (70% of each outcome right, and temperatures within 50 K, better than guessing their median and 75% in order). So did an earlier version, whose cases guided its changes. It ran at its own doses, on flat faces, and is fitted to no case, but wasn't built blind to any. Growth counted, self-limited or not, at any temperature that the paper tried, unless one foreign solid stayed favoured. The figures are rev-vdW-DF2's. Its new cases are too few for a pass. Of 6 processes that grew the metal, it grew it in 3, but all of those are just old cases with one more dose. In 6 that grew an oxide or a nitride, it grew no metal, but nothing else either. For 7 precursors, its temperatures of decomposition were a mean 219 K from the published ones (42% of the absolute temperature; +162 K with its sign), or 120 K (23%; +40 K) if their carbon can become graphite, against 85 K for guessing their median. Many of the published ones are only upper bounds, and one is disputed. On the old cases, which are no test of the changes, it grew the metal in 19 of the 24 that did (RPBE in 4, and rev-vdW-DF2 in 2 if every adsorbate crowds every other), and wrongly in 3 of the 11 that didn't. It was off by 78 K (16%; +58 K) in 18 lowest reported temperatures of growth, against 47 K for guessing, and by 267 K (50%; +255 K) in 8 of decomposition, or 126 K (24%; +37 K) with graphite, against 86 K. Temperatures outside 50 to 650 °C count as those ends, and without graphite 9 of the 15 precursors didn't decompose below 650 °C. Most of the processes that grew the metal burn the ligands of Ru, Rh or Ir, and none confirms the model's growth from a chloride, or of a silicide or an aluminide.", "The model also missed our pass mark on published processes for Co, Cu, Ni, Pt, W and four nitrides, with no silicide or aluminide among them. They were listed beforehand, but the model was then changed after runs on closely related cycles, and a few weren't calculated. In rev-vdW-DF2 it grew the metal in 13 of 15 that did (7 if every adsorbate crowds every other, and 4 in RPBE), though two of those were only a Cu precursor's own decomposition. The count stayed at 13 until more of nitrogen's steps were added, which made it 14, but that came after these results had been seen, so the gain is no test. It grew the metal in just 2 of 12 more that had been set aside as poorer tests. It grew a conducting nitride in 2 of 10 that did, and only from 450 °C. Of 28 that gave an oxide, another nitride or nothing, it wrongly grew the conductor in 11 (4 with that crowding), and nothing in 14. With O₂ or O₃ as the only co-reactant, all 12 processes of Co, Cu, Ni and W really gave oxides, but it gave the metal in 7. It was off by a mean 122 K (23% of the absolute temperature; +89 K with its sign) in 11 lowest reported temperatures of growth, most of all on the nitrides, against 79 K for guessing their median. In 11 temperatures of decomposition, many only bounds and none on Cu or Ni, it was off by 264 K (51%; +264 K), or 135 K (26%; +84 K) with graphite, against 66 K. Those figures count as 650 °C the 2 that didn't grow below that, and the 7 that didn't decompose (1 with graphite).", "Against the tabulated enthalpies of 26 whole reactions of 12 precursors (halides, carbonyls and RuO₄), for each molecule of precursor, the mean absolute error was 1.57 eV (47% of the mean size) in rev-vdW-DF2, 1.59 (47%) in r²SCAN+rVV10, 1.94 (57%) in optB88-vdW and 1.76 (52%) in RPBE. Every one was too far uphill in every method, so the methods' spread doesn't show this error. VASP repeated three of them in all but RPBE, and was a further 0.05 to 0.36 eV uphill (2% to 13% of the error). In rev-vdW-DF2, 93 differences between them of over 0.3 eV (5.1 on average) were 15% off, and 95% had the right sign. So rev-vdW-DF2 missed our pass mark (0.5 eV and 15%). For 3 that burn two precursors' ligands, the mean absolute error was 5.53 eV (8.9% of the mean size) in rev-vdW-DF2, 4.46 (7.1%) in r²SCAN+rVV10, 5.67 (9.1%) in optB88-vdW and 4.88 (7.8%) in RPBE. So rev-vdW-DF2 missed our pass mark (the same).", "Against 15 barriers of small molecules on Ru, Rh, Ir and NiAl, derived from measurements (three are those of functionals that match molecular beams, one of them RPBE), the mean absolute error was 0.41 eV (46% of the mean size) in rev-vdW-DF2, 0.50 (55%) in r²SCAN+rVV10, 0.35 (39%) in optB88-vdW and 0.16 (18%) in RPBE. On average rev-vdW-DF2 put the 7 from the gas 0.56 eV (77%) too low, the 5 splittings on the surface 0.29 eV (31%) too low and the 3 recombinations 0.28 eV (22%) too high. In rev-vdW-DF2, 29 differences between them of over 0.2 eV (0.87 on average) were 58% off, and 86% had the right sign. So rev-vdW-DF2 missed our pass mark (0.2 eV and 25%, with differences under 50% off and 85% right in sign). RPBE met it. Trends between faces are barely tested. No measured case had a halogen, a precursor or a large ligand, or was on Mo or a silicide.", "Against 9 binding energies of H, O and small molecules on Ru, Rh and Ir, derived from measurements, the mean absolute error was 0.33 eV (29% of the mean size) in rev-vdW-DF2, 0.49 (43%) in r²SCAN+rVV10, 0.33 (29%) in optB88-vdW and 0.29 (25%) in RPBE. In rev-vdW-DF2, all of them were too strong. RPBE's error is mostly that of NH₃ and two alkanes, which it binds too weakly or not at all. In rev-vdW-DF2, 7 differences between them of over 0.2 eV (0.61 on average) were 25% off, and 100% had the right sign. So rev-vdW-DF2 missed our pass mark (0.2 eV and 25%, with differences under 50% off and 85% right in sign). Trends between faces are barely tested. No measured case had a halogen, a precursor or a large ligand, or was on Mo or a compound."], "this_network": {"fragments": 48, "steps": {"with a saddle": 67, "with no saddle on their lowest proposed path": 1, "with an estimated top": 5, "dropped, since a fragment of theirs falls apart by itself": 1}, "layers": 11}, "how_steps_are_given": "Each functional's list is the reaction energy and the barrier (electronic, in eV), and log10 of the rate constant per second at 200, 300 and 400 °C. All are for the bare face, and count from reactants that lie apart, so crowding changes them. A rate is the constant times each reactant's coverage, and a landing's is for one site at its dose's pressure. The bonds and the prefactor are rev-vdW-DF2's, and the prefactor goes with the electronic barrier at 300 °C. The lists of fastest steps rank only scissions, chosen transfers and desorption, and not additions or most other reverse steps, which may be faster.", "cycle": {"simulation": "rev-vdW-DF2's at 375 °C", "outcome": "self-limited growth, with solid C favoured", "its last cycle's balance for each Ti atom, to two figures, without traces but with side reactions, which an endless supply of gas can make huge": "1.1 TiI4(g) + 4 SiH3CH3(g) → TiSi2(s) + 0.1 TiI3(g) + 2 SiI2(g) + 2 C2H2(g) + 10 H2(g) + 0.061 I2(g)", "route": "One closed route along that cycle's net flows, for one unit of TiSi2. Others run beside it, so its net reaction needn't be the balance.", "net": {"reaction": "TiI4(g) + 4 SiH3CH3(g) → TiSi2(s) + 2 SiI2(g) + 2 C2H2(g) + 10 H2(g)", "electronic energy, and free energy at 200, 300 and 400 °C with each gas at 1 bar, in eV": {"rev-vdW-DF2": [10.26, 3.98, 2.91, 1.82], "r²SCAN+rVV10": [11.88, 5.6, 4.53, 3.44], "optB88-vdW": [10.69, 4.41, 3.35, 2.25], "RPBE": [10.52, 4.24, 3.17, 2.08]}, "agreement": "The functionals agree on the sign at 300 °C, where they differ by up to 1.62 eV, or 46% of its mean size.", "by_other_methods": {"about": "Enthalpy at 298 K, partly from measurement. The gases and the solid's free atoms are in each method, in Gaussians, with rev-vdW-DF2's vibrations. The atoms condense by their elements' measured enthalpies of sublimation (CRC Handbook, 2000), and a compound forms from its elements in rev-vdW-DF2. It has no spin–orbit coupling, whose lowering of a heavy atom would put deposition further downhill. No rate or simulation uses it. Against the tabulated enthalpies of 12 reductions of gaseous halides and oxides by H₂, the mean absolute error was 0.46 eV (20% of the mean size) in ωB97M-V, 0.55 (23%) in ωB97M(2) and 0.35 (15%) in CCSD(T). So ωB97M-V missed our pass mark (0.5 eV and 15%). On the 26 reactions by which the slabs' methods were checked, the mean absolute error was 0.72 eV (21% of the mean size) in ωB97M-V, 0.85 (25%) in ωB97M(2) and 0.32 (9.4%) in CCSD(T). On the 3 that burn ligands, the mean absolute error was 1.68 eV (2.7% of the mean size) in ωB97M-V, 1.68 (2.7%) in ωB97M(2) and 0.32 (2.1%) in CCSD(T) (on the 1 that gave a value). No scored case had Rh or Ir.", "enthalpy_at_25_°C_eV": {"CCSD(T)": 9.22, "ωB97M-V": 8.86, "ωB97M(2)": 9.78}}}, "doses": [{"dose": "TiI4", "sum": "TiI4(g) + 4 Si* → TiSi2(s) + 2 SiI2(g)", "steps": [{"step": "TiI4(g) → TiI4*", "rev-vdW-DF2": [-2.01, 0.0, 3.5, 3.5, 3.5], "r²SCAN+rVV10": [-2.07, 0.0, 3.5, 3.5, 3.5], "optB88-vdW": [-1.94, 0.0, 3.5, 3.5, 3.5], "RPBE": [-0.15, 0.0, -0.7, -0.7, -0.7]}, {"step": "TiI4* → TiI3* + I*, with no saddle by assumption", "note": "Many starts of TiI4* fell apart as they relaxed on the learned potential PET-MAD, so the simulation lets it split and rejoin with no saddle, beside any path that has one. DFT didn't test that.", "reaction_energy_eV": {"rev-vdW-DF2": -0.66, "r²SCAN+rVV10": -0.62, "optB88-vdW": -0.51, "RPBE": -0.58}}, {"step": "TiI3* → TiI2* + I*", "rev-vdW-DF2": [-0.39, 0.24, 9.9, 10.4, 10.7], "r²SCAN+rVV10": [-0.5, 0.29, 9.4, 10.0, 10.3], "optB88-vdW": [-0.39, 0.24, 10.0, 10.4, 10.7], "RPBE": [-0.57, 0.18, 10.6, 10.9, 11.1], "bonds_at_the_saddle": "Ti–I 3.08 Å", "log10_prefactor": 12.5}, {"step": "TiI2* → TiI* + I*", "rev-vdW-DF2": [-0.17, 0.41, 8.0, 8.7, 9.3], "r²SCAN+rVV10": [-0.29, 0.45, 7.6, 8.4, 9.0], "optB88-vdW": [-0.18, 0.41, 8.0, 8.8, 9.3], "RPBE": [-0.21, 0.45, 7.5, 8.4, 9.0], "bonds_at_the_saddle": "Ti–I 2.97 Å", "log10_prefactor": 12.4}, {"step": "TiI* → Ti* + I*", "rev-vdW-DF2": [0.5, 0.76, 4.2, 5.6, 6.6], "r²SCAN+rVV10": [0.49, 0.85, 3.2, 4.8, 5.9], "optB88-vdW": [0.58, 0.79, 3.8, 5.3, 6.3], "RPBE": [0.71, 1.06, 1.0, 2.9, 4.3], "bonds_at_the_saddle": "Ti–I 3.01 Å", "log10_prefactor": 12.3}, {"step": "Si* + I* → SiI*", "times": "2", "rev-vdW-DF2": [0.3, 0.7, 4.7, 6.0, 7.0], "r²SCAN+rVV10": [0.35, 0.83, 3.4, 5.0, 6.0], "optB88-vdW": [0.33, 0.76, 4.1, 5.5, 6.5], "RPBE": [0.04, 0.52, 6.7, 7.7, 8.4], "bonds_at_the_saddle": "Si–I 3.19 Å", "log10_prefactor": 12.2}, {"step": "SiI* + I* → SiI2*", "times": "2", "rev-vdW-DF2": [0.86, 0.86, 3.2, 4.8, 6.0], "r²SCAN+rVV10": [1.04, 1.04, 1.3, 3.2, 4.6], "optB88-vdW": [0.79, 0.79, 4.0, 5.5, 6.5], "RPBE": [0.97, 0.98, 2.0, 3.8, 5.1], "bonds_at_the_saddle": "Si–I 3.16 Å", "log10_prefactor": 12.4}, {"step": "SiI2* → SiI2(g)", "times": "2", "rev-vdW-DF2": [2.36, 2.36, -7.1, -2.9, 0.0], "r²SCAN+rVV10": [2.58, 2.58, -9.4, -4.8, -1.6], "optB88-vdW": [2.27, 2.27, -6.1, -2.1, 0.7], "RPBE": [1.3, 1.3, 4.2, 6.5, 8.0], "log10_prefactor": 17.9}, {"step": "Ti* → Ti(s)", "reaction_energy_eV": {"rev-vdW-DF2": 0.47, "r²SCAN+rVV10": 0.6, "optB88-vdW": 0.43, "RPBE": 0.49}}, {"step": "1/2 Ti(s) + Si* → 1/2 TiSi2(s)", "times": "2", "reaction_energy_eV": {"rev-vdW-DF2": -0.81, "r²SCAN+rVV10": -0.82, "optB88-vdW": -0.71, "RPBE": -0.78}}]}, {"dose": "SiH3CH3", "sum": "4 SiH3CH3(g) → 2 C2H2(g) + 10 H2(g) + 4 Si*", "steps": [{"step": "SiH3CH3(g) → SiH3CH3*", "times": "4", "rev-vdW-DF2": [-0.33, 0.0, 5.1, 5.0, 4.9], "r²SCAN+rVV10": [-0.33, 0.0, 5.1, 5.0, 4.9], "optB88-vdW": [-0.35, 0.0, 5.1, 5.0, 5.0], "RPBE": [0.3, 0.3, -1.1, -0.4, 0.2]}, {"step": "SiH3CH3* → SiH2CH3* + H*", "times": "4", "note": "Its top is the highest of several saddles.", "rev-vdW-DF2": [-1.14, 0.06, 11.8, 11.8, 11.8], "r²SCAN+rVV10": [-1.33, 0.0, 12.8, 12.6, 12.5], "optB88-vdW": [-1.06, 0.17, 10.6, 10.8, 10.9], "RPBE": [-1.01, 0.19, 10.4, 10.6, 10.8], "bonds_at_the_saddle": "Si–H 1.90 Å", "log10_prefactor": 12.3}, {"step": "SiH2CH3* → SiHCH3* + H*", "times": "4", "rev-vdW-DF2": [-0.07, 0.38, 9.5, 10.1, 10.5], "r²SCAN+rVV10": [-0.2, 0.41, 9.1, 9.8, 10.2], "optB88-vdW": [0.02, 0.47, 8.5, 9.2, 9.8], "RPBE": [-0.02, 0.46, 8.7, 9.4, 9.9], "bonds_at_the_saddle": "Si–H 1.83 Å", "log10_prefactor": 13.4}, {"step": "SiHCH3* → SiCH3* + H*", "times": "4", "rev-vdW-DF2": [-0.45, 0.24, 11.6, 12.0, 12.3], "r²SCAN+rVV10": [-0.46, 0.37, 10.2, 10.9, 11.3], "optB88-vdW": [-0.38, 0.32, 10.7, 11.3, 11.6], "RPBE": [-0.47, 0.24, 11.7, 12.0, 12.3], "bonds_at_the_saddle": "Si–H 2.17 Å", "log10_prefactor": 14.1}, {"step": "SiCH3* → CH3* + Si*", "times": "4", "rev-vdW-DF2": [0.03, 1.55, -3.1, -0.3, 1.7], "r²SCAN+rVV10": [-0.02, 1.71, -4.7, -1.6, 0.6], "optB88-vdW": [-0.01, 1.57, -3.4, -0.5, 1.6], "RPBE": [0.24, 1.6, -3.6, -0.7, 1.4], "bonds_at_the_saddle": "C–Si 2.29 Å", "log10_prefactor": 13.4}, {"step": "CH3* → CH2* + H*", "times": "4", "rev-vdW-DF2": [0.42, 0.92, 4.4, 5.9, 6.9], "r²SCAN+rVV10": [0.42, 1.0, 3.5, 5.1, 6.3], "optB88-vdW": [0.41, 0.94, 4.1, 5.7, 6.7], "RPBE": [0.51, 1.01, 3.4, 5.1, 6.2], "bonds_at_the_saddle": "C–H 1.79 Å", "log10_prefactor": 13.9}, {"step": "CH2* → CH* + H*", "times": "4", "rev-vdW-DF2": [-0.33, 0.75, 6.2, 7.3, 8.2], "r²SCAN+rVV10": [-0.45, 0.84, 5.2, 6.6, 7.5], "optB88-vdW": [-0.29, 0.82, 5.4, 6.8, 7.7], "RPBE": [-0.23, 0.87, 4.9, 6.3, 7.3], "bonds_at_the_saddle": "C–H 1.64 Å", "log10_prefactor": 14.0}, {"step": "2 H* → H2*", "times": "10", "note": "Its top is the highest of several saddles.", "rev-vdW-DF2": [0.77, 0.95, 3.6, 5.5, 6.8], "r²SCAN+rVV10": [0.99, 1.16, 1.5, 3.7, 5.3], "optB88-vdW": [0.72, 0.92, 4.0, 5.9, 7.1], "RPBE": [0.57, 0.84, 4.9, 6.5, 7.7], "bonds_at_the_saddle": "H–H 0.77 Å", "log10_prefactor": 13.9}, {"step": "H2* → H2(g)", "times": "10", "rev-vdW-DF2": [0.05, 0.05, 11.1, 11.0, 11.0], "r²SCAN+rVV10": [0.04, 0.04, 11.2, 11.1, 11.0], "optB88-vdW": [0.06, 0.06, 11.0, 10.9, 10.9], "RPBE": [-0.01, 0.0, 11.7, 11.5, 11.4], "log10_prefactor": 11.5}, {"step": "C2H2* → C2H2(g)", "times": "2", "rev-vdW-DF2": [2.42, 2.42, -7.8, -3.4, -0.4], "r²SCAN+rVV10": [2.62, 2.62, -9.9, -5.2, -1.9], "optB88-vdW": [2.34, 2.34, -6.9, -2.7, 0.2], "RPBE": [1.76, 1.76, -0.8, 2.3, 4.5], "log10_prefactor": 17.8}, {"step": "CHC* → C2* + H*", "times": "2", "rev-vdW-DF2": [0.37, 1.25, 1.1, 3.2, 4.7], "r²SCAN+rVV10": [0.26, 1.29, 0.8, 2.9, 4.5], "optB88-vdW": [0.4, 1.29, 0.8, 2.9, 4.5], "RPBE": [0.35, 1.34, 0.1, 2.4, 4.0], "bonds_at_the_saddle": "C–H 1.50 Å", "log10_prefactor": 14.2}, {"step": "C2* → 2 C*", "times": "2", "rev-vdW-DF2": [-0.84, 0.88, 4.4, 6.0, 7.1], "r²SCAN+rVV10": [-0.97, 0.98, 3.3, 5.1, 6.4], "optB88-vdW": [-0.97, 0.83, 4.9, 6.4, 7.5], "RPBE": [-0.67, 1.02, 2.9, 4.7, 6.0], "bonds_at_the_saddle": "C–C 1.94 Å", "log10_prefactor": 13.7}, {"step": "CH* + C* → CHC*", "times": "4", "rev-vdW-DF2": [0.67, 1.46, -2.6, 0.1, 2.0], "r²SCAN+rVV10": [0.9, 1.62, -4.4, -1.4, 0.7], "optB88-vdW": [0.71, 1.52, -3.3, -0.5, 1.5], "RPBE": [0.62, 1.4, -2.0, 0.6, 2.4], "bonds_at_the_saddle": "C–C 1.98 Å", "log10_prefactor": 12.9}, {"step": "CHC* + H* → C2H2*", "times": "2", "rev-vdW-DF2": [-0.1, 0.41, 8.8, 9.5, 10.0], "r²SCAN+rVV10": [-0.15, 0.45, 8.3, 9.1, 9.7], "optB88-vdW": [-0.12, 0.44, 8.4, 9.2, 9.7], "RPBE": [-0.25, 0.41, 8.7, 9.5, 10.0], "bonds_at_the_saddle": "C–H 1.56 Å", "log10_prefactor": 13.1}]}]}, "competing_reactions": {"fastest_steps_of_each_reactant_and_ligand": {"TiI4*": [{"step": "TiI4* → TiI3* + I*", "rev-vdW-DF2": [-0.66, 0.03, 12.6, 12.7, 12.7], "r²SCAN+rVV10": [-0.62, 0.08, 12.0, 12.2, 12.3], "optB88-vdW": [-0.51, 0.13, 11.6, 11.8, 12.0], "RPBE": [-0.58, 0.06, 12.3, 12.4, 12.5], "bonds_at_the_saddle": "Ti–I 3.59 Å", "log10_prefactor": 12.9}, {"step": "TiI4* + Si* → TiI3* + SiI*", "rev-vdW-DF2": [-0.37, 0.41, 8.0, 8.7, 9.3], "r²SCAN+rVV10": [-0.27, 0.42, 7.9, 8.7, 9.3], "optB88-vdW": [-0.18, 0.37, 8.5, 9.2, 9.6], "RPBE": [-0.54, 0.13, 11.0, 11.2, 11.4], "bonds_at_the_saddle": "Ti–I 3.54 Å, I–Si 2.56 Å", "log10_prefactor": 12.4}, {"step": "TiI4* → TiI4(g)", "rev-vdW-DF2": [2.01, 2.01, -2.5, 1.0, 3.4], "r²SCAN+rVV10": [2.07, 2.07, -3.2, 0.4, 3.0], "optB88-vdW": [1.94, 1.94, -1.8, 1.6, 4.0], "RPBE": [0.15, 0.15, 13.0, 13.1, 13.1], "log10_prefactor": 18.6}], "SiH3CH3*": [{"step": "SiH3CH3* → SiH3CH3(g)", "rev-vdW-DF2": [0.33, 0.33, 12.5, 12.9, 13.1], "r²SCAN+rVV10": [0.33, 0.33, 12.5, 13.0, 13.1], "optB88-vdW": [0.35, 0.35, 12.3, 12.8, 13.1], "RPBE": [-0.3, 0.0, 13.0, 13.1, 13.1], "log10_prefactor": 15.8}, {"step": "SiH3CH3* → SiH2CH3* + H*", "values": "as above"}, {"step": "SiH3CH3* → SiH3* + CH3*", "rev-vdW-DF2": [-1.11, -3.2, -0.6, 1.2], "r²SCAN+rVV10": [-1.31, 1.51, -3.8, -1.1, 0.8], "optB88-vdW": [-1.02, 1.56, -4.3, -1.5, 0.5], "RPBE": [-0.85, 1.64, -5.2, -2.2, -0.2], "bonds_at_the_saddle": "C–Si 2.29 Å", "log10_prefactor": 12.2}]}, "the_precursor_alone": {"about": "One dose and purge of the precursor on the clean face at 400 °C, in rev-vdW-DF2's simulation.", "gases_given_off_less_taken_up_per_nm2": {"TiI4(g)": -0.99, "TiI3(g)": 0.54, "SiI2(g)": 0.014, "I2(g)": 0.013, "I(g)": 0.0056}, "left_on_each_nm2": {"Si*": 3.8, "I*": 2.2}, "one_of_its_routes": "TiI4(g) → TiI3(g) + I*", "steps": [{"step": "TiI4(g) → TiI4*", "values": "as above"}, {"step": "TiI4* → TiI3* + I*, with no saddle by assumption", "values": "as above"}, {"step": "TiI3* → TiI3(g)", "rev-vdW-DF2": [3.08, 3.08, -13.6, -8.1, -4.3], "r²SCAN+rVV10": [2.84, 2.84, -11.2, -6.1, -2.5], "optB88-vdW": [2.88, 2.88, -11.5, -6.4, -2.8], "RPBE": [1.33, 1.33, 4.9, 7.2, 8.8], "log10_prefactor": 18.9}]}, "by_thermodynamics": {"about": "Each reactant's most favourable overall reaction by itself or with the film, whatever its rate, among the calculated solids and this network's gases, by rev-vdW-DF2's free energy at 300 °C.", "TiI4": "none", "SiH3CH3": {"reaction": "SiH3CH3(g) → SiC(s) + 3 H2(g)", "electronic energy, and free energy at 200, 300 and 400 °C with each gas at 1 bar, in eV": {"rev-vdW-DF2": [-0.01, -1.2, -1.38, -1.57], "r²SCAN+rVV10": [0.08, -1.11, -1.29, -1.48], "optB88-vdW": [0.03, -1.17, -1.35, -1.53], "RPBE": [0.6, -0.59, -0.77, -0.96]}, "agreement": "The functionals agree on the sign at 300 °C, where they differ by up to 0.61 eV, or 51% of its mean size."}}, "decomposition_in_the_gas": {"method": "Single points in Gaussian bases in our DFT code, on PBE0-D3(BJ) structures, for the single steps that a search with the learned potential OrbMol-v2 found likeliest. Saddles have transition-state theory's rates, and bonds that break without one a ceiling, from rejoining at every collision. The rates are for 10 Pa of the vapour in 100 Pa of N2, and are forward ones alone, so less is lost where the products rejoin. Surfaces, chains and routes of several steps aren't counted, and can be far faster. Against 5 measured rates of silanes' and aluminium alkyls' eliminations at high pressure, the rates were off by a mean factor of 18.1 in ωB97M-V, 19.8 in PBE0-D3(BJ) and 86.0 in r²SCAN-D4. As free-energy barriers, in ωB97M-V, 8 differences between them of over 0.2 eV (0.68 on average) were 29% off, and 100% had the right sign. So ωB97M-V missed our pass mark (tenfold, with differences under 50% off and 85% right in sign). No transition metal's rate was checked, nor the slowing at low pressure. These rates aren't in the simulation.", "TiI4": {"fastest_at_400_°C": "TiI4 → TiI3 + I", "doubts": ["Some of these results are doubtful; see the notes after them."], "log10 of a ceiling on the calculated channels' forward rate per second at 200, 300 and 400 °C": {"ωB97M-V": [-5.8, -2.7, -0.6], "PBE0-D3(BJ)": [-9.5, -5.7, -3.1], "r²SCAN-D4": [-12.3, -7.9, -4.9], "ωB97M(2)": [-12.8, -8.3, -5.2], "CCSD(T)": [-11.4, -7.2, -4.3]}, "notes_on_the_results": {"doubts": ["ωB97M-V's energy of TiI4 → TiI3 + I is 59 kJ/mol below CCSD(T)'s 280 (both electronic), so the main value is unsure."]}}, "SiH3CH3": {"fastest_at_400_°C": "SiH3CH3 → SiHCH3 + H2", "doubts": ["This molecule is one of the check's. At 915 °C and high pressure, ωB97M-V's rate for single molecules is 1.8 times too slow."], "log10 of the calculated channels' forward rate per second at 200, 300 and 400 °C": {"ωB97M-V": [-14.1, -9.2, -5.7], "PBE0-D3(BJ)": [-12.9, -8.2, -4.9], "r²SCAN-D4": [-12.6, -7.9, -4.7], "ωB97M(2)": [-15.1, -10.0, -6.4], "CCSD(T)": [-14.6, -9.5, -6.0]}}}}, "simulated_growth": {"about": "Simulated every 25 °C. Growth is the metal's atoms a nm² in the last cycle, and counts from 0.15. It's unlimited, as in chemical vapour deposition, if it's over 30 or if a dose of the precursor by itself still deposits over a quarter as much after 200 to 1,900 s of it, on the shared steps, which lack any traps or routes that this cycle's add. That deposit may then still be changing, by tenfold or more. What one reactant deposits otherwise is named at about that share, and etching is a net loss of the metal. Such rates assume an endless supply of gas. Self-limited growth needn't be saturated, since the cycle may clear the residues that stop a reactant by itself. A window is where growth is self-limited, the metal's share of the deposit is within 9 at.% of the film's, the precursor doesn't go on depositing with its residues, and no foreign solid is named. One is named only if it's favoured at the end of every dose (in unlimited growth, of the precursor's), among the elements and the incomplete set of compounds, nearly all binary, that were calculated. The face also has to hold over one atom a nm² of each of its foreign elements, even if only in whole ligands, so a solid may be favoured within a window too. Of several, the one that gains most for each of its atoms is named, though another may be more stable. All four functionals put every checked deposition from a halide, a carbonyl or RuO4 too far uphill, by about half of its enthalpy's mean size, so a lack of growth, or etching, may be false even where they agree.", "rev-vdW-DF2": {"outcomes": {"50 °C": "no growth of TiSi2, with solid SiC favoured", "75 to 200 °C": "no growth of TiSi2, with solid TiC favoured", "225 to 325 °C": "no growth of TiSi2, with solid C favoured", "350 to 525 °C": "self-limited growth, with solid C favoured", "550 to 650 °C": "self-limited growth, with solid C favoured; a dose converts or removes nearly all of the main solid within reach, so the amounts may depend on that assumed depth"}, "°C": [100, 150, 200, 250, 300, 350, 400], "Ti in a cycle": [0, 0, 0, 0.0064, 0.033, 0.32, 1.5], "Si in a cycle": [0, 0, 0.0084, 0.013, 0.066, 0.63, 3.0], "Ti from the precursor alone": [0.014, 0, 0, 0, 0, -0.016, "etches all within reach"], "earlier_cycles_that_did_grow_where_the_last_doesn't,_if_ten_or_more": {"325 °C": 14}, "at_325_°C_where_the_cycles_give_no_growth": {"left_on_each_nm2": {"C2*": 6.3, "SiCH3*": 6.0, "Si*": 1.4, "C*": 0.23}, "most_limiting_step": "SiCH3* → CH3* + Si*, in the dose and purge of SiH3CH3. Its barrier on the bare face is 1.55 eV. Made ten times faster both ways, it raises the growth a few cycles later from 0.11 to 0.47, the most of 12 tried that pile up no residue. Over the last 20 of 200 more cycles the mean growth is 0.47 with that haste, and 0.11 without."}}, "r²SCAN+rVV10": {"outcomes": {"50 to 75 °C": "no growth of TiSi2", "100 °C": "no growth of TiSi2, with solid TiC favoured", "125 to 250 °C": "no growth of TiSi2, with solid SiC favoured", "275 to 400 °C": "no growth of TiSi2, with solid C favoured", "425 to 650 °C": "self-limited growth, with solid C favoured"}, "°C": [100, 150, 200, 250, 300, 350, 400], "Ti in a cycle": [0, 0, 0, 0, -0.0063, 0, 0.07], "Si in a cycle": [0, 0, 0, 0, -0.013, 0, 0.14], "Ti from the precursor alone": [0, 0, 0, -0.015, -0.013, "etches all within reach", "etches all within reach"], "still_changing_in_the_last_cycle": "250 and 325 to 375 °C", "at_400_°C_where_the_cycles_give_no_growth": {"left_on_each_nm2": {"C2*": 7.1, "Si*": 6.5, "SiCH3*": 3.7, "C*": 0.26}, "most_limiting_step": "TiI3* → TiI2* + I*, in the dose and purge of TiI4. Its barrier on the bare face is 0.29 eV. Made ten times faster both ways, it raises the growth a few cycles later from 0.07 to 0.14, the most of 16 tried that pile up no residue. Over the last 20 of 200 more cycles the mean growth is 0.11 with that haste, and 0.07 without."}}, "optB88-vdW": {"outcomes": {"50 to 225 °C": "no growth of TiSi2, with solid SiC favoured", "250 to 325 °C": "no growth of TiSi2, with solid C favoured", "350 to 475 °C": "self-limited growth, with solid C favoured", "500 to 650 °C": "self-limited growth, with solid C favoured; a dose converts or removes nearly all of the main solid within reach, so the amounts may depend on that assumed depth"}, "°C": [100, 150, 200, 250, 300, 350, 400], "Ti in a cycle": [0, 0, 0, 0, 0.019, 0.18, 1.1], "Si in a cycle": [0, 0, 0, 0.009, 0.037, 0.36, 2.1], "Ti from the precursor alone": [0.0084, 0, 0, 0, 0, -0.026, "etches all within reach"], "still_changing_in_the_last_cycle": "225 to 250 °C", "at_325_°C_where_the_cycles_give_no_growth": {"left_on_each_nm2": {"SiCH3*": 6.4, "C2*": 4.1, "C*": 1.3, "Si*": 0.52}, "most_limiting_step": "SiCH3* → CH3* + Si*, in the dose and purge of SiH3CH3. Its barrier on the bare face is 1.57 eV. Made ten times faster both ways, it raises the growth a few cycles later from 0.062 to 0.23, the most of 10 tried that pile up no residue. Over the last 20 of 200 more cycles the mean growth is 0.26 with that haste, and 0.062 without."}}, "RPBE": {"outcomes": {"50 to 325 °C": "no growth of TiSi2", "350 °C": "no growth of TiSi2, with solid SiC favoured", "375 to 400 °C": "no growth of TiSi2, with solid TiC favoured", "425 to 600 °C": "no growth of TiSi2, with solid C favoured", "625 to 650 °C": "no growth of TiSi2, with solid SiC favoured"}, "°C": [100, 150, 200, 250, 300, 350, 400], "Ti in a cycle": [0, 0, -0.013, -0.014, -0.028, -0.046, -0.024], "Si in a cycle": [0, 0, 0, -0.029, -0.057, -0.093, -0.051], "Ti from the precursor alone": [0, 0, -0.011, -0.014, -0.026, "etches all within reach", "etches all within reach"], "still_changing_in_the_last_cycle": "225, 350 to 425, 475 and 550 to 575 °C", "at_400_°C_where_the_cycles_give_no_growth": {"left_on_each_nm2": {"Si*": 3.8, "C*": 3.4}, "most_limiting_step": "None was confirmed. Making SiI2* → SiI2(g) ten times faster both ways raises the growth a few cycles later from -0.025 to 0.057, the most of 14 tried that pile up no residue, but that gain fades. Over the last 20 of 200 more cycles the mean growth is 8.7e-07 with that haste, and 9.4e-07 without. No other step was followed so long."}}, "rev-vdW-DF2, if every adsorbate crowds every other": {"50 °C": "no growth of TiSi2", "75 to 100 °C": "no growth of TiSi2, with solid SiC favoured", "125 to 175 °C": "no growth of TiSi2, with solid TiC favoured", "200 to 250 °C": "no growth of TiSi2, with solid C favoured", "275 °C": "no growth of TiSi2, with solid SiC favoured", "300 to 325 °C": "no growth of TiSi2, with solid C favoured", "350 to 400 °C": "self-limited growth, with solid C favoured", "425 to 525 °C": "self-limited growth", "550 °C": "self-limited growth; a dose converts or removes nearly all of the main solid within reach, so the amounts may depend on that assumed depth", "575 to 650 °C": "no growth of TiSi2"}, "rev-vdW-DF2, if a metal atom can join or leave the film with one halogen, as at a kink": {"50 °C": "no growth of TiSi2, with solid SiC favoured", "75 to 200 °C": "no growth of TiSi2, with solid TiC favoured", "225 to 325 °C": "no growth of TiSi2, with solid C favoured", "350 to 525 °C": "self-limited growth, with solid C favoured", "550 to 650 °C": "self-limited growth, with solid C favoured; a dose converts or removes nearly all of the main solid within reach, so the amounts may depend on that assumed depth"}}, "one_simulated_cycle": {"about": "Cycle 21 of rev-vdW-DF2's simulation at 375 °C, on each nm². Only the largest amounts are given.", "doses": [{"dose": "TiI4", "gases_given_off_less_taken_up": {"SiI2(g)": 1.2, "TiI4(g)": -0.85, "H2(g)": 0.15, "TiI3(g)": 0.08, "I2(g)": 0.045, "C2H2(g)": 0.04, "I(g)": 0.0067}, "left_after_its_purge": {"C2*": 6.0, "Si*": 4.6, "SiCH3*": 2.8, "SiI*": 0.63, "C*": 0.4}, "change_in_solids": {"TiSi2(s)": 0.73, "TiSi(s)": 0.022}}, {"dose": "SiH3CH3", "gases_given_off_less_taken_up": {"H2(g)": 7.5, "SiH3CH3(g)": -3.0, "C2H2(g)": 1.5, "SiI2(g)": 0.31}, "left_after_its_purge": {"Si*": 7.8, "C2*": 5.9, "SiCH3*": 3.0, "C*": 0.42}, "change_in_solids": {"TiSi2(s)": 0.028, "TiSi(s)": -0.022}}]}, "simulated_window_up_to_400_°C": {"rev-vdW-DF2": "none", "r²SCAN+rVV10": "none", "optB88-vdW": "none", "RPBE": "none", "agreement": "No functional has one.", "rev-vdW-DF2, if every adsorbate crowds every other": "none", "rev-vdW-DF2, if a metal atom can join or leave the film with one halogen, as at a kink": "none", "self-limited growth, without the window's other conditions": {"rev-vdW-DF2": "350 to 400 °C", "r²SCAN+rVV10": "none", "optB88-vdW": "350 to 400 °C", "RPBE": "none"}}}